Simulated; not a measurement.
{"formula": "NaC4N3", "space_group": "P-1", "property": "electric field gradients and quadrupole couplings", "method": {"name": "r²SCAN", "program": "dft", "known_error": "In our tests on 74 crystals, 83 quadrupole couplings of various elements lay typically 10% from the measured ones, and within 25% four times in five, though small ones can be far off."}, "notes": ["The gradients are for atoms at rest. Vzz is the tensor's principal value of largest size. A coupling is the size of eQVzz/h, for the isotope's tabulated quadrupole moment Q (Stone, IAEA, INDC(NDS)-0833, 2021). A site's number counts its element's sites in the structure's order.", "The remaining notes are on the crystal's structure and ground state.", "The gap in r²SCAN is typically 20 to 30% too narrow, by our tests."], "caution": "Some of these results are doubtful; see the notes after them.", "structure": {"cell": {"a": 3.693, "b": 7.672, "c": 9.248, "alpha": 73.89, "beta": 90, "gamma": 80.22}, "sites": [["Na", "2i", 0.1792, 0.1517, 0.3409], ["C", "2i", 0.2345, 0.2299, 0.9494], ["C", "2i", 0.2516, 0.1825, 0.7003], ["C", "2i", 0.2871, 0.2926, 0.7945], ["C", "2i", 0.3585, 0.4706, 0.7334], ["N", "2i", 0.1901, 0.182, 0.0774], ["N", "2i", 0.2235, 0.0913, 0.6206], ["N", "2i", 0.4161, 0.6196, 0.684]], "relaxed_in": "r²SCAN", "starting_structure": "a calculated one from the Materials Project"}, "values": {"sites": {"Na": {"Vzz_1e21_V_per_m2": 0.6, "asymmetry": 0.93, "Vzz_axis": "at 88° to its shortest bond (to N)", "isotope": "23Na", "quadrupole_coupling_size_MHz": 1.5, "highest_NQR_line_MHz": 0.851}, "C1": {"Vzz_1e21_V_per_m2": -3.25, "asymmetry": 0.04}, "C2": {"Vzz_1e21_V_per_m2": -3.83, "asymmetry": 0.11}, "C3": {"Vzz_1e21_V_per_m2": -4.61, "asymmetry": 0.01}, "C4": {"Vzz_1e21_V_per_m2": -3.57, "asymmetry": 0.05}, "N1": {"Vzz_1e21_V_per_m2": -6.55, "asymmetry": 0.83, "isotope": "14N", "quadrupole_coupling_size_MHz": 3.24, "highest_NQR_line_MHz": 3.1}, "N2": {"Vzz_1e21_V_per_m2": 5.66, "asymmetry": 0.94, "isotope": "14N", "quadrupole_coupling_size_MHz": 2.8, "highest_NQR_line_MHz": 2.75}, "N3": {"Vzz_1e21_V_per_m2": 6.08, "asymmetry": 0.98, "isotope": "14N", "quadrupole_coupling_size_MHz": 3.0, "highest_NQR_line_MHz": 2.99}}}, "ground_state": {"method": "r²SCAN", "program": "dft", "energy_above_hull_meV_per_atom": 304, "magnetic_order": "none"}, "notes_on_the_results": {"notes": ["Where the asymmetry is near 1, Vzz's sign and axis say little."]}, "run_times": {"this_property": ["r²SCAN single point with electric field gradients (16 atoms, 180 k-points): 8 s on 16 vCPUs (AMD EPYC)."]}}